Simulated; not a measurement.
{"formula": "Hf4AuZn3", "space_group": "Pmm2", "property": "relaxed structure and formation energy", "method": {"name": "r²SCAN", "program": "our DFT code", "known_error": "On alloys and other crystals with few anions or none in our tests, it missed measured formation enthalpies by 0.05 eV per atom and volumes by 1.5% on average. Its competing phases and elements may have used any of our builds. Put on one zero, their energies agreed within 0.13 meV per atom in nine of ten, but about one magnetic run in fifty ended in another state."}, "notes": ["A learned potential took the relaxation's first steps, and DFT finished it. No distortion of lower symmetry was looked for, except any that an order of spins or orbitals brings, so the crystal may be unstable against one.", "The values with spin–orbit coupling rest on a further run, with no atom moved. All the others leave it out. In our tests on six compounds, our DFT code and VASP differed by 0.01 eV per atom on average in the coupling's effect on the formation energy.", "The hull is built from a list of measured and predicted phases of these elements, in the same method. Most of those were relaxed by a learned potential and then loosely by DFT, which in a few left the potential's cell as it was.", "In our tests the cohesive energies of 22 transition metals missed by 0.4 eV per atom on average, and a compound carries its elements' errors in proportion.", "The states at the Fermi level are averaged over about 0.1 eV.", "A label such as Hf1 counts that element's sites, in the structure's order.", "The formation energy is relative to hcp Hf, fcc Au and hcp Zn.", "Our list of phases has no other structure of this formula, so none was compared."], "structure": {"cell": {"a": 3.303, "b": 4.153, "c": 10.784}, "sites": [["Hf", "1a", 0, 0, 0], ["Hf", "1b", 0, 0.5, 0.3191], ["Hf", "1c", 0.5, 0, 0.4906], ["Hf", "1d", 0.5, 0.5, 0.8257], ["Au", "1a", 0, 0, 0.7265], ["Zn", "1b", 0, 0.5, 0.5805], ["Zn", "1c", 0.5, 0, 0.2266], ["Zn", "1d", 0.5, 0.5, 0.0892]], "relaxed_in": "r²SCAN", "before_relaxation": {"source": "a calculated one from the Alexandria database", "space_group": "Pmm2", "cell": {"a": 3.287, "b": 4.207, "c": 10.912}, "sites": [["Hf", "1a", 0, 0, 0], ["Hf", "1b", 0, 0.5, 0.3251], ["Hf", "1c", 0.5, 0, 0.4909], ["Hf", "1d", 0.5, 0.5, 0.8311], ["Au", "1a", 0, 0, 0.7295], ["Zn", "1b", 0, 0.5, 0.5834], ["Zn", "1c", 0.5, 0, 0.2296], ["Zn", "1d", 0.5, 0.5, 0.0917]]}}, "values": {"formation_energy_eV_per_atom": -0.29, "energy_above_hull_meV_per_atom": 52, "cohesive_energy_eV_per_atom": 4.45, "band_gap_eV": 0.0, "states_at_fermi_level_per_eV_per_atom": 0.71, "unenhanced_sommerfeld_coefficient_mJ_per_K2_per_mol_of_atoms": 1.67, "density_g_per_cm3": 12.43, "volume_Å3_per_atom": 18.49, "magnetic_order": "none", "formation_energy_with_spin_orbit_eV_per_atom": -0.304, "band_gap_with_spin_orbit_eV": 0.0, "states_at_fermi_level_with_spin_orbit_per_eV_per_atom": 0.71, "dimensions_of_bonding": 3, "is_polar": true, "nearest_neighbours_Å": {"Zn–Zn": 2.55, "Au–Zn": 2.61, "Hf–Zn": 2.82}, "neighbours": {"Hf1": "6 Zn (4 at 2.82 and 2 at 2.95 Å), 1 Au at 2.95 Å and 6 Hf (4 at 3.25 and 2 at 3.30 Å)", "Hf2": "7 Zn (1 at 2.82, 4 at 2.83 and 2 at 2.98 Å) and 6 Hf (4 at 3.23 and 2 at 3.30 Å)", "Hf3": "5 Zn (4 at 2.82 and 1 at 2.85 Å), 2 Au at 3.03 Å and 6 Hf (4 at 3.23 and 2 at 3.30 Å)", "Hf4": "3 Zn (1 at 2.84 and 2 at 3.12 Å), 4 Au at 2.86 Å and 6 Hf (4 at 3.25 and 2 at 3.30 Å)", "Au": "2 Zn at 2.61 Å, 7 Hf (4 at 2.86, 1 at 2.95 and 2 at 3.03 Å) and 2 Au at 3.30 Å", "Zn1": "2 Au at 2.61 Å, 7 Hf (5 at 2.82 and 2 at 3.12 Å) and 2 Zn at 3.30 Å", "Zn2 and Zn3": "4 Zn (2 at 2.55 and 2 at 3.30 Å) and 7 Hf at 2.82 to 2.98 Å"}, "lowest_mixture_of_other_formulas": [{"formula": "Hf2Au", "space_group": "I4/mmm", "share_of_atoms": 0.375, "formation_energy_eV_per_atom": -0.461, "structure_is_from": "the Materials Project"}, {"formula": "Hf6Zn7", "space_group": "R-3m", "share_of_atoms": 0.325, "formation_energy_eV_per_atom": -0.256, "structure_is_from": "OQMD"}, {"formula": "HfZn2", "space_group": "Fd-3m", "share_of_atoms": 0.3, "formation_energy_eV_per_atom": -0.288, "structure_is_from": "the Materials Project"}], "energy_above_that_mixture_meV_per_atom": 52}, "notes_on_the_results": {"notes": ["No lower state came from starting with parallel or opposed spins."]}, "run_times": {"relaxation_and_ground_state": ["The learned potential PET-MAD, first guess at the structure, which DFT may not use (8 atoms): 13 s on 4 vCPUs (AMD EPYC).", "Our DFT code, r²SCAN single point, 10 runs (8 atoms): from 15 s (224 k-points, light settings) to 43 s (224 k-points, spin-polarised, light settings) on 4 vCPUs, summing to 5.8 min.", "Our DFT code, r²SCAN single point, 2 runs (16 atoms, spin-polarised, light settings): 29 s (112 k-points) and 63 s (144 k-points) on 16 vCPUs (AMD EPYC).", "Our DFT code, r²SCAN relaxation (8 atoms, 252 k-points, 5 steps): 16 s on 16 vCPUs (AMD EPYC).", "Our DFT code, r²SCAN single point with band energies (8 atoms, 300 k-points, bands at 282 k-points): 20 s on 16 vCPUs (AMD EPYC).", "Our DFT code, r²SCAN single point with density of states (8 atoms, 120 k-points, 960-point k-mesh for the density of states): 47 s on 4 vCPUs (Intel Xeon).", "Our DFT code, r²SCAN+SOC single point with density of states (8 atoms, 120 k-points, 960-point k-mesh for the density of states): 44 s on 16 vCPUs (AMD EPYC).", "Together these used 73 vCPU-minutes."]}}